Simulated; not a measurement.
{"formula": "La4Al2O9", "space_group": "P2_1/c", "property": "doping limits", "method": {"name": "r²SCAN supercells of the charged native defects, at one k-point, corrected for their size, and set against HSE06's band edges", "program": "VASP 6.6.1, with our DFT code for the band edges and the permittivity, and pydefect 0.10.1 for the correction", "known_error": "Where two crystals' limits differed by 0.75 eV or more, the one with the lower value had reached the higher measured carrier density in 26 of 26 p-type pairs, mostly against three oxides, and 36 of 47 n-type ones, and in wide gaps the limits can be too hopeful by 0.7 eV or more."}, "notes": ["The limits are from vacancies of La, Al and O; interstitial La, Al and O; the antisites O on La, O on Al, La on O and Al on O. Of the sites of La and O, only three each were calculated. Net charges are in brackets, with any spin. With its electrons paired, each is taken at its usual charges, or, if it has none, at growing charges of both signs, up to one that is too great for it, and beyond 4 only as far as its ions' full charges lead. Unpaired electrons are tried where one of those states has a level for them. A listed state needn't be the defect's stable one anywhere in the gap, and at a high charge may include carriers that the host traps beside it. The supercell has 120 atoms, and its images lie 11.5 Å apart. There, at one mean-value k-point, away from Γ, VASP relaxed 147 defect structures with PBEsol, and then, with r²SCAN, each defect's best at each charge that it held. A relaxation stops, often at its first step in the second functional, once it is predicted to gain under 4 meV more in the first or 8 meV in the second, and that gain is counted. One that runs out of steps may have up to 50 meV left. The size correction (after Kumagai and Oba) uses a static permittivity of 13.2 to 17.8 by axis.", "A limit is the Fermi level at which the first of these native defects costs nothing, and says nothing of whether a dopant dissolves or is shallow.", "The remaining notes are on the crystal's structure and ground state.", "The gap in r²SCAN is typically 20 to 30% too narrow, by our tests."], "caution": "Some of these results are doubtful; see the notes after them.", "values": {"host_band_gap_eV": 5.71, "p_type_limit_above_valence_band_eV": null, "n_type_limit_below_conduction_band_eV": null, "growth_for_these_limits": "the best for each doping"}, "structure": {"cell": {"a": 7.946, "b": 11.087, "c": 11.449, "beta": 109.82}, "sites": [["La", "4e", 0.0246, 0.0943, 0.2922], ["La", "4e", 0.1667, 0.6256, 0.5737], ["La", "4e", 0.3369, 0.1262, 0.9173], ["La", "4e", 0.4721, 0.5811, 0.188], ["Al", "4e", 0.1503, 0.1937, 0.6229], ["Al", "4e", 0.2721, 0.6957, 0.8689], ["O", "4e", 0.0633, 0.7392, 0.8778], ["O", "4e", 0.0703, 0.0079, 0.8981], ["O", "4e", 0.1374, 0.2284, 0.4708], ["O", "4e", 0.2029, 0.0445, 0.6748], ["O", "4e", 0.2694, 0.7172, 0.2388], ["O", "4e", 0.281, 0.2156, 0.2471], ["O", "4e", 0.279, 0.5443, 0.8268], ["O", "4e", 0.4146, 0.7336, 0.0172], ["O", "4e", 0.4252, 0, 0.1064]], "relaxed_in": "r²SCAN", "starting_structure": "a calculated one from the Materials Project"}, "ground_state": {"method": "r²SCAN", "program": "our DFT code", "energy_above_hull_meV_per_atom": 12, "magnetic_order": "none"}, "notes_on_the_results": {"notes": ["Aligned by the mean electrostatic potential, HSE06's valence-band top lies 0.71 eV below r²SCAN's, and its conduction-band bottom 0.25 eV above r²SCAN's, whose gap is 4.76 eV with the supercell's settings. HSE06 can make a gap this wide too narrow, and both limits too hopeful. In our tests the limits were up to 0.7 eV too hopeful in main-group oxides and nitrides, and the gaps fell shortest in salts, while those of titanates and a tantalate were about right. The chemical potentials are bounded by the crystal's competing phases, calculated in our DFT code with r²SCAN at 0 K, and by O₂ at 1000 K and 1 bar, with free energies from CODATA and the NIST-JANAF tables. Any lower form of its own formula is ignored. These energies put the crystal 12 meV per atom above its competing phases of other formulas, which is within the functional's error, so it is taken as level with them, which narrows the chemical potentials' range or fixes them.", "p-type limit: not settled, since the atoms didn't settle around one form of La on O (5+), which might pin first. The structures that did settle put it at 1.17 eV or more, counted from the valence-band top into the gap. With the Fermi level at that value, the O vacancy (2+) costs nothing. This is with chemical potentials, counted from the elements at 0 K, of −7.56 eV for La, −7.23 eV for Al and −1.10 eV for O, in equilibrium with O₂ gas at 1000 K and 1 bar, solid La₂O₃ from the Materials Project and solid LaAlO₃ from the Materials Project.", "In that growth, with the Fermi level at the valence-band top, the formation energies, in the order in which the donors would pin it, are −2.35 eV for the O vacancy (2+), −2.94 eV for interstitial Al (3+), −2.55 eV for interstitial La (3+), −4.14 eV for Al on O (5+), −3.32 eV for La on O (5+), −0.97 eV for Al on O (4+, spin 1/2), −0.65 eV for La on O (4+, spin 1/2), 1.47 eV for interstitial Al (2+, spin 1/2), 1.61 eV for interstitial La (2+, spin 1/2), 2.49 eV for Al on O (3+), 2.92 eV for La on O (3+), 1.20 eV for the O vacancy (+, spin 1/2), 3.43 eV for O on Al (2+, spin 1/2), 4.72 eV for O on La (2+, spin 3/2), 6.41 eV for Al on O (2+, spin 1/2), 6.99 eV for La on O (2+, spin 1/2), 4.12 eV for O on Al (+, spin 1), 5.42 eV for O on La (+, spin 1), 10.67 eV for Al on O (+) and 11.62 eV for La on O (+, spin 1). Around the O vacancy (2+), its 4 nearest La (at first 2.39 to 2.47 Å away) move about 0.25 Å outwards.", "n-type limit: not settled, since the atoms didn't settle around one form of O on La (5−) and one form of O on Al (5−), which might pin first. The structures that did settle put it at 0.14 eV or more, counted from the conduction-band bottom into the gap. With the Fermi level at that value, interstitial O (2−) costs nothing. This is with chemical potentials, counted from the elements at 0 K, of −0.76 eV for La, −0.43 eV for Al and −5.63 eV for O, in equilibrium with solid La₂O₃ from the Materials Project, solid LaAlO₃ from the Materials Project and solid LaAl₂ from the Materials Project.", "In that growth, with the Fermi level at the conduction-band bottom, the formation energies, in the order in which the acceptors would pin it, are −0.29 eV for interstitial O (2−), 0.26 eV for the La vacancy (3−), 0.30 eV for the Al vacancy (3−), 1.85 eV for O on La (5−), 1.88 eV for O on Al (5−), 1.86 eV for Al on O (3−), 4.24 eV for O on Al (4−, spin 1/2), 2.24 eV for Al on O (2−, spin 1/2), 4.76 eV for La on O (4−, spin 1/2), 4.98 eV for O on La (4−, spin 1/2), 4.59 eV for La on O (3−, spin 1), 3.93 eV for the Al vacancy (2−, spin 1/2), 6.10 eV for O on La (3−), 6.15 eV for O on Al (3−), 4.41 eV for the La vacancy (2−, spin 1/2), 4.56 eV for La on O (2−, spin 3/2), 2.63 eV for Al on O (−), 3.01 eV for interstitial O (−, spin 1/2), 9.36 eV for O on Al (2−, spin 1/2), 4.80 eV for La on O (−, spin 1), 9.85 eV for O on La (2−, spin 1/2), 13.01 eV for O on Al (−) and 13.50 eV for O on La (−). Where a defect costs more at a greater charge, by these energies it never takes that charge with the Fermi level in the gap. Interstitial O (2−) has 1 Al at 1.89 Å and 2 La at 2.35 Å.", "O on La (3+) and O on Al (3+) are left out, since each doesn't hold that charge here, and takes electrons from the valence band or from distant atoms. Whether a defect holds a charge was tested only in PBEsol or r²SCAN, so a state that is left out might be held with the Fermi level between r²SCAN's band edge and HSE06's."]}, "run_times": {"this_property": ["Our DFT code, r²SCAN single point (60 atoms, 12 k-points): 15 s on 16 vCPUs (AMD EPYC).", "Our DFT code, HSE06 single point with band energies (60 atoms, 6 k-points, bands at 1 k-point): 7.9 min on 32 vCPUs (AMD EPYC).", "Our DFT code, r²SCAN single point with band energies (60 atoms, 24 k-points, bands at 4 k-points): 22 s on 16 vCPUs (AMD EPYC).", "Our DFT code, r²SCAN DFPT Γ-point phonons, permittivity and Born charges with their ground state (60 atoms, 12 k-points, further k-points of its own for the field's response): 6.8 min on 16 vCPUs (AMD EPYC).", "pydefect, finite-size charge corrections, 201 runs: 2 to 5 s each on 4 vCPUs, summing to 8.4 min.", "Our DFT code, r²SCAN DFPT permittivity and Born charges with their ground state (60 atoms, 12 k-points, further k-points of its own for the field's response): 65 s on 16 vCPUs (AMD EPYC).", "Our DFT code, RPA@r²SCAN dielectric matrix at one q-point with its ground state (60 atoms, 1 k-point, 3,958 empty bands, 100 eV screening cutoff): 6.4 min on 16 vCPUs (AMD EPYC).", "Our DFT code, DD-RSH-CAM single point (60 atoms, 6 k-points): 4.4 min on 32 vCPUs (AMD EPYC).", "Our DFT code, DD-RSH-CAM's screened stand-in single point with band energies (60 atoms, 6 k-points, bands at 1 k-point): 7.7 min on 32 vCPUs (AMD EPYC).", "Its runs, timed or not, include those on the perfect crystal, and any on an element, but not those behind its hull of competing phases."]}}